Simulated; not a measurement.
{"formula": "Pt2CrS6", "space_group": "C2/m", "property": "magnetocrystalline anisotropy and orbital moments", "method": {"name": "r²SCAN with spin–orbit coupling, in the projected form, by second variation, summed by tetrahedra", "program": "dft", "known_error": "On 20 ferromagnetic metals in our tests, given their measured structures and orders, it had the measured easy direction for 16 and the anisotropy constant within a factor of two for 10, but another order can reverse its sign. r²SCAN has no unique form for spins that can tilt. On 60 random magnets with small cells, in the DFT code but with smearing, older PAW data and coarser k-meshes, the spin–orbit part in its multicollinear form, which we trust less, differed from the projected form's by a median of 21%, and had the other sign for 6. In the projected form, second variation came within 10% of self-consistent runs for 56 of the 58 of those that had both."}, "notes": ["These values belong to the calculated collinear order, which may well not be the real one, and another order would have others.", "With so heavy an element, second variation can be a third off a self-consistent result.", "The anisotropy is for 0 K, and includes the dipolar energy. We haven't tested the orbital moments against measurements.", "An element's sites are numbered as they come in the structure.", "The remaining notes are on the crystal's structure and ground state.", "Without a U, r²SCAN+rVV10 can turn an insulating sulfide or selenide with moments into a metal, as r²SCAN did GaV₄S₈ in our tests, though most such metals had no gap in HSE06 either.", "r²SCAN+rVV10 can give a metal moments that are too large, or that the real one lacks, and can choose the wrong order."], "caution": "The crystal's structure or ground state is in some doubt; see the notes after the results.", "structure": {"cell": {"a": 10.895, "b": 3.519, "c": 9.815, "beta": 115.24}, "sites": [["Pt", "4i", 0.3364, 0, 0.6703], ["Cr", "2a", 0, 0, 0], ["S", "4i", 0.0006, 0, 0.2435], ["S", "4i", 0.3259, 0, 0.4222], ["S", "4i", 0.3371, 0, 0.9127]], "relaxed_in": "r²SCAN+rVV10", "starting_structure": "a calculated one from the Alexandria database"}, "values": {"anisotropy_constant_MJ_per_m3": 0.6, "anisotropy_energy_meV_per_magnetic_atom": 0.64, "easy_axis": "[1 0 0.21]", "hard_axis": "b", "direction_is_clear_of_the_k_point_error": true, "spin_magnetisation_T": 0.17, "orbital_moments_μB": {"spins along [1 0 0.21]": {"Cr": -0.031, "S1": 0.005, "S3": 0.008}, "spins along [0.23 0 1]": {"Cr": -0.018, "S1": 0.004, "S3": 0.002}}}, "ground_state": {"method": "r²SCAN+rVV10", "program": "dft", "energy_above_hull_meV_per_atom": 76, "magnetic_order": "ferromagnetic", "kind_of_order_is_decided_in_this_method": false}, "notes_on_the_results": {"notes": ["Spin–orbit coupling is added to the collinear state by second variation. In r²SCAN the spin moments within atomic spheres are Cr 2.60, S1 −0.06, S3 −0.11 μB.", "The easiest direction is [1 0 0.21]. Spins along [0.23 0 1] cost 0.64 meV per magnetic atom more, and along b, the hardest, 0.69. The barrier between the first two is K = 0.60 MJ/m³, to within about 0.06 from the k-points and how they are summed.", "In meV per magnetic atom, the energy along [0.23 0 1] less that along [1 0 0.21] is made of +0.62 from spin–orbit coupling in second variation with smearing, +0.02 from removing the smearing and +0.01 from the dipolar fields between the atoms (without a sample's shape). Half the change in each element's spin–orbit energy is Pt +0.36, Cr +0.13, S +0.12. That splits what two elements cause together equally between them, and would add up to the first part if second order were exact.", "Orbital moments are means over a site's atoms, projected on orthogonalised (Löwdin) atomic orbitals, in second variation, and positive where parallel to the atom's spin.", "The anisotropy field 2|K|/M would be 8.9 T and the hardness 5.08, but no field, magnetic hardness or energy product is given as a value where μ₀M is under 0.2 T.", "The dipolar part is summed over the spin density of the run without spin–orbit coupling. It leaves out each atom's field on itself, taking an atom to be all the points that lie nearest to it.", "In its projected form, r²SCAN sees the spin density only along the direction that is being tested, so a tilt of the spins away from that direction has no exchange field.", "The finest k-mesh has 2,304 points. The directions' energies are summed on it by tetrahedra, which have no smearing but converge more slowly with the k-mesh. The density, the spin and orbital moments and the elements' shares have a Gaussian smearing of 0.1 eV. The PAW data and the cutoff, of 627 eV, are the defaults of the DFT code.", "The remaining notes are on the crystal's structure and ground state.", "The magnetic order is undecided, since the lowest states are too close to rank with confidence."]}, "run_times": {"this_property": ["r²SCAN single point (9 atoms, 288 k-points, spin-polarised): 58 s on 4 vCPUs (Intel Xeon).", "NumPy and SciPy, dipolar sum over the spin density: 8 s on 4 vCPUs (Intel Xeon).", "r²SCAN single point with force-theorem magnetic anisotropy, continued from the converged state (9 atoms, 288 k-points, 2,304-point k-mesh for the non-self-consistent bands, spin-polarised): 5.8 min on 4 vCPUs (Intel Xeon).", "Together these used 28 vCPU-minutes."]}}